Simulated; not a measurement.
{"formula": "TlNBr", "space_group": "P2_1/c", "property": "effective masses", "method": {"name": "r²SCAN+rVV10 without spin–orbit coupling or phonons, as the bare bands' conductivity masses, averaged over each edge's carriers at 300 K", "program": "The DFT code and BoltzTraP2 26.3.1", "known_error": "Without spin–orbit coupling, masses in compounds of Tl, Pb, Bi, Po or At can be far off, and in our tests on two lead chalcogenides were about four times the measured ones or more."}, "notes": ["The layers lie in the bc plane.", "A carrier's mass is the harmonic mean over directions.", "The distance to the next band is the least at one k-point, among the states within 0.1 eV of the edge.", "Spin–orbit coupling on its heavy atoms can change the masses markedly.", "Coordinates of k are in the reciprocal axes of the conventional cell.", "The remaining notes are on the crystal's structure and ground state.", "Without spin–orbit coupling, the gap in r²SCAN+rVV10 of a halide of Tl or Pb is typically about 10% too narrow.", "With spin–orbit coupling a gap in r²SCAN+rVV10 is usually too narrow, so it needn't be nearer the real one than the gap without."], "caution": "Some of these results are doubtful; see the notes after them.", "structure": {"cell": {"a": 9.826, "b": 4.48, "c": 9.258, "beta": 75.24}, "sites": [["Tl", "4e", 0.1895, 0.2508, 0.3242], ["N", "4e", 0.5056, 0.0486, 0.9446], ["Br", "4e", 0.1338, 0.7479, 0.0888]], "relaxed_in": "r²SCAN+rVV10", "starting_structure": "a calculated one from the Alexandria database"}, "values": {"electron_mass_mₑ": 1.2, "electron_masses_by_direction_mₑ": {"at 12° from c": 0.85, "along b": 0.97, "at 12° from the normal to the bc plane": 2.9}, "electron_mass_within_layers_mₑ": 0.92, "electron_density_of_states_mass_mₑ": 2.2, "effective_density_of_conduction_states_at_300_K_per_cm3": 8.4e+19, "conduction_bottom_at": "near k = (0.39, 0, 0.2)", "distance_to_the_next_conduction_band_eV": 0.0, "hole_mass_mₑ": 0.8, "hole_masses_by_direction_mₑ": {"along b": 0.45, "along c": 0.67, "normal to the bc plane": 40}, "hole_mass_within_layers_mₑ": 0.54, "hole_density_of_states_mass_mₑ": 2.2, "effective_density_of_valence_states_at_300_K_per_cm3": 8.3e+19, "valence_top_at": "near k = (0.25, 0, −0.08)", "distance_to_the_next_valence_band_eV": 0.0}, "ground_state": {"method": "r²SCAN+rVV10", "program": "dft", "energy_above_hull_meV_per_atom": 60, "magnetic_order": "none"}, "notes_on_the_results": {"notes": ["HSE06 puts the conduction bottom near k = (0.44, 0.46, −0.07), so the electrons' masses may differ from these.", "The remaining notes are on the crystal's structure and ground state.", "The crystal's relaxation moved far from the starting structure."]}, "run_times": {"this_property": ["r²SCAN+rVV10 single point with band energies, 6 runs (12 atoms, 30 k-points): from 4 s (bands at 46 k-points) to 34 s (bands at 320 k-points) on 16 vCPUs, summing to 90 s.", "r²SCAN+rVV10 single point with band energies (12 atoms, 30 k-points, bands at 2 k-points): 10 s on 4 vCPUs (Intel Xeon).", "BoltzTraP2, band interpolation and Boltzmann transport (12 atoms, 10 bands, 790 irreducible k-points): 22 s on 4 vCPUs (Intel Xeon).", "Together these used 26 vCPU-minutes."]}}